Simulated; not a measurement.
{"series": "dissociative adsorption, as the site changes (reaction: GaCl₃(g) → GaCl₂* + Cl*; crystal: GaAs; face: (110); cover of the other sites: none)", "what_changes": "the site", "about": "These values are gathered from the members' own records, and the series may have further members that aren't given here. A pair of members is compared in the methods that have both. The methods disagree on it if two put it in opposite orders, each by more than any stated margin, and it's otherwise too close to tell if one is within that margin. Signs are counted likewise. A percentage is null where the mean size is within the margin. Agreement between methods doesn't show that they're right.", "quantities": [{"quantity": "the adsorption energy, in eV", "methods_and_checks": ["Plane-wave PAW DFT on slabs in the DFT code, with no zero-point terms. A learned potential proposed the structures, r²SCAN+rVV10 converged them, and any other method is a single point on those. This sort of step missed our check against measurements. Against 3 measured activation energies of hydrides' and HCl's sticking on Si(001) and Ge(001), with zero-point terms added and the lowest of our mechanisms for each, r²SCAN+rVV10 was off by 0.33 eV on average (98% of their mean size), and too low in each. On the same structures the error was 0.26 eV (77%) in HSE06-D3(BJ), 0.21 eV (62%) in rev-vdW-DF2, 0.19 eV (57%) in RPBE. An apparent activation energy of sticking is only a rough measure of the saddle's energy from the gas. RPBE has no dispersion term, so can put a state that dispersion binds, as it does a large adsorbed molecule, far too high. The methods' agreement is therefore also counted without it."], "members": [{"member": "at two bonded surface atoms (bare Ga and bare As)", "r²SCAN+rVV10": -2.27, "HSE06-D3(BJ)": -2.49, "rev-vdW-DF2": -2.0, "RPBE": -0.97, "ωB97M-V": -2.27}, {"member": "at two top atoms that face each other across a trough (bare Ga and bare As)", "note": "Its own record lists a doubt.", "r²SCAN+rVV10": -2.27, "HSE06-D3(BJ)": -2.49, "rev-vdW-DF2": -2.0, "RPBE": -0.97}], "agreement": {"margin": 0.03, "all methods but RPBE": {"on_each_member's_sign": {"agree": 2, "disagree": 0}, "on_each_pair's_order": {"agree": 0, "disagree": 0, "too_close_to_tell": 1}}, "all methods": {"on_each_member's_sign": {"agree": 2, "disagree": 0}, "on_each_pair's_order": {"agree": 0, "disagree": 0, "too_close_to_tell": 1}}, "HSE06-D3(BJ) against r²SCAN+rVV10": {"on_each_member's_sign": {"agree": 2, "disagree": 0}, "on_each_pair's_order": {"agree": 0, "disagree": 0, "too_close_to_tell": 1}, "mean_difference": -0.22, "mean_absolute_difference_as_percent_of_the_mean_size": 9.7, "mean_absolute_difference_in_changes_between_members_as_percent_of_their_mean_size": null}, "rev-vdW-DF2 against r²SCAN+rVV10": {"on_each_member's_sign": {"agree": 2, "disagree": 0}, "on_each_pair's_order": {"agree": 0, "disagree": 0, "too_close_to_tell": 1}, "mean_difference": 0.27, "mean_absolute_difference_as_percent_of_the_mean_size": 11.9, "mean_absolute_difference_in_changes_between_members_as_percent_of_their_mean_size": null}, "RPBE against r²SCAN+rVV10": {"on_each_member's_sign": {"agree": 2, "disagree": 0}, "on_each_pair's_order": {"agree": 0, "disagree": 0, "too_close_to_tell": 1}, "mean_difference": 1.3, "mean_absolute_difference_as_percent_of_the_mean_size": 57.3, "mean_absolute_difference_in_changes_between_members_as_percent_of_their_mean_size": null}}}]}